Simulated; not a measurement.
{"formula": "Sr2ZnBiSb", "space_group": "Cmc2_1", "property": "electronic permittivity and Born charges", "method": {"name": "HSE06 perturbation theory, with the ions held, on the structure from r²SCAN+rVV10", "program": "dft", "known_error": "In our tests of HSE06 on 19 crystals without moments, the electronic permittivity was typically 2% from the measured one, and at worst 35% too low."}, "notes": ["The structure's stability wasn't tested in HSE06.", "The remaining notes are on the crystal's structure and ground state.", "The ground state's two gaps alone don't show whether spin–orbit coupling has inverted the bands.", "Without spin–orbit coupling, the gap in r²SCAN+rVV10 of a compound of Pb, Bi or Po can be far wider than the real one, as it is in PbTe and Bi₂Te₃.", "With spin–orbit coupling a gap in r²SCAN+rVV10 is usually too narrow, unless the bands are inverted, so it needn't be nearer the real one than the gap without."], "caution": "Some of these results are doubtful; see the notes after them.", "values": {"electronic_permittivity": null, "refractive_index": null, "principal_refractive_indices": null, "birefringence": null, "reflectance_below_the_gap": null, "electronic_polarisability_Å3_per_formula_unit": null, "electronic_permittivity_tensor": null, "born_charges_e": null}, "structure": {"cell": {"a": 4.716, "b": 17.783, "c": 7.715}, "sites": [["Sr", "4a", 0, 0.0222, 0], ["Sr", "4a", 0, 0.2033, 0.3019], ["Zn", "4a", 0, 0.4126, 0.151], ["Bi", "4a", 0, 0.1661, 0.7372], ["Sb", "4a", 0, 0.4344, 0.7861]], "relaxed_in": "r²SCAN+rVV10", "starting_structure": "a calculated one from the Open Quantum Materials Database"}, "ground_state": {"method": "r²SCAN+rVV10", "program": "dft", "energy_above_hull_meV_per_atom": 21, "magnetic_order": "none"}, "notes_on_the_results": {"notes": ["The numbers that follow are only as calculated, and are too unsure to count as results. The response to a field didn't converge with the k-points of our usual mesh, and no finer one was run.", "Electronic permittivity ε∞, with the ions held: 11.11 along a, 10.35 along b and 10.69 along c, with a mean of 10.72. Well below the gap and above the vibrations, the mean gives a refractive index of 3.274, and the birefringence is 0.116.", "Born charges in e, as means over directions: Sr1 +1.88 (principal values +1.27, +2.18 and +2.19), Sr2 +2.55 (principal values +1.84, +2.25 and +3.57), Zn +1.88 (principal values +1.53, +1.68 and +2.42), Bi −3.02 (principal values −3.58, −3.04 and −2.45), Sb −3.29 (principal values −3.67, −3.28 and −2.91).", "Where the gap without exact exchange is narrow or closed, as it is here, HSE06's electronic permittivity can be far off.", "Spin–orbit coupling more than halves the gap in r²SCAN+rVV10, so these values, which leave it out, may be far off."]}, "run_times": {"this_property": ["HSE06 single point (10 atoms, 36 k-points): 18 s on 16 vCPUs (AMD EPYC).", "HSE06 DFPT permittivity and Born charges with their ground state (10 atoms, 36 k-points): 17 min on 32 vCPUs (AMD EPYC).", "Together these used 9.3 vCPU-hours."]}}